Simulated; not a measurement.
{"formula": "Zn2MoO4(TeO3)", "space_group": "P2_1", "property": "an insulator's band gap by Slater's half-occupation idea, a semilocal stand-in for GW", "method": {"name": "the DFT-1/2 method, starting from the crystal as relaxed in r²SCAN", "program": "VASP 6.6.1; Quantum ESPRESSO 7.5 for the free atoms' tabulated potentials", "run_in": "PBEsol-1/2", "in_general": "Ferreira, Marques and Teles's method (2008) adds to PBEsol the change in an atom's potential on losing half an electron, cut off to give the widest gap. It is self-consistent, without spin–orbit coupling. Against Tran and Blaha's measured gaps (2017), ours average 0.3 eV too wide for 32 semiconductors (at worst 1.0), and too narrow for five wide-gap oxides (0.5), seven wide-gap halides (1.0), and copper(I) oxide and halides (0.9). Quantum ESPRESSO's atomic code gives that change in the potential, and VASP the levels. Our own scripts trim the change, add it to the PAW data, choose the shells and radii, and find the band edges.", "caveats": ["Its base functional and its rule for d shells were kept here partly because the alternatives overshot measured gaps further, and this crystal may have been among those compared."]}, "caution": "Some of these results are doubtful; see the notes after them.", "values": {"band_gap_in_PBEsol-1/2_in_eV": 3.98, "excess_of_the_least_direct_gap_over_the_band_gap_in_PBEsol-1/2_in_eV": 0}, "structure": {"cell": {"a": 5.163, "b": 8.43, "c": 7.267, "beta": 99.53}, "sites": [["Zn", "2a", 0.0233, 0, 0.2616], ["Zn", "2a", 0.4476, 0.176, 0.9859], ["Mo", "2a", 0.4227, 0.67, 0.4832], ["Te", "2a", 0.0141, 0.8886, 0.8574], ["O", "2a", 0.1882, 0.346, 0.954], ["O", "2a", 0.2057, 0.6972, 0.8689], ["O", "2a", 0.2212, 0.5204, 0.5522], ["O", "2a", 0.2454, 0.8484, 0.4473], ["O", "2a", 0.2522, 0.9891, 0.0487], ["O", "2a", 0.2872, 0.1935, 0.3453], ["O", "2a", 0.4966, 0.1096, 0.7337]], "relaxed_in": "r²SCAN", "starting_structure": "a measured one from the Crystallography Open Database"}, "notes_on_the_results": {"notes": ["Band gap in PBEsol-1/2, by VASP, on the structure that r²SCAN gave: 3.98 eV, direct, at Γ.", "In plain PBEsol, the valence top's projection on the atoms' orbitals is 74% O p and 15% Zn d. Zn 3d came to hold a quarter of it once another shell had been corrected. Half an electron was taken from each of O 2p and Zn 3d.", "The radii were scanned on a coarser k-mesh, where plain PBEsol gives a gap of 3.43 eV. With O 2p's potential cut off at 0.99, 1.16 and 1.35 Å, the gap is 3.92, 3.98 and 3.89 eV, against 3.54 without it, so 1.14 Å was taken, at the peak of a curve through those. With Zn 3d's potential cut off at 0.71, 0.83 and 0.97 Å, the gap is 3.97, 3.98 and 3.97 eV, against 3.62 without it, so 0.81 Å was taken, at the peak of a curve through those.", "With the correction, Te 5p holds 12% of the top on that mesh, short of the quarter from which a shell is corrected. Correcting it too would give 4.46 eV there, in place of 3.98. That threshold is only a convention, and a like crystal may fall on its other side.", "With the correction, the projection is 69% O p, 13% Te p and 10% Te s at the valence top, and 68% Mo d and 23% O p at the conduction bottom.", "Band gap in r²SCAN itself, by our DFT code in the ground state: 3.82 eV, indirect, from a point near k = (0, 0.33, 0) to Γ. Here k is in the reciprocal axes of the conventional cell."]}, "run_times": {"this_calculation": ["VASP, PBEsol-1/2 ground state and band-edge search, with the coarser runs that choose the correction (22 atoms, 36 k-points): 16 min on 16 vCPUs (AMD EPYC)."]}}